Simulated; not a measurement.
{"property": "how strain changes a hop's barrier", "host": "bixbyite In2O3", "formula": "In2O3", "defect": "an interstitial Mn", "symbol": "Mn_i", "method": "Plane-wave PAW DFT, in a supercell of 160 sites with one k-point away from Γ, Gaussian smearing of 0.01 eV and no symmetry, at 0 K and without vibrations, dispersion or spin–orbit coupling. The starts are the lowest form and the highest saddle of the lowest path for long-range travel that a search with elastic bands had found in r²SCAN, without strain and with an older build. r²SCAN relaxed the atoms to 0.005 eV/Å without strain, and to 0.01 at each strain of the series. The saddle, to twice those forces, came from a minimum-mode search that tested its curvature and order once but not its ends, and was mostly followed by relaxations across that mode and our own Newton steps along it. HSE06 and PBEsol each moved the atoms again, without strain. Each method has its own lattice and elastic constants, and its cutoff's middle is 570 eV in r²SCAN, 510 eV in HSE06 and 510 eV in PBEsol. Each relaxed cell was searched for lower electronic states, with an open shell's net spin held. A strained one starts from the unstrained structure and magnetic order, so another form may come lower under strain. Dipoles come from the stress less the perfect supercell's, averaged over the defect's own symmetry. Charged formation energies have Kumagai and Oba's correction, with r²SCAN's static permittivity and its slope in the strain. Their dipoles take the band edge's own slope, in place of the program's estimated offset. A barrier is a plain difference of energies.", "known_error": "This kind missed its check against measurements. The main methods missed five measured migration volumes, all small, by 93% of their mean size on average. Only one was in a host with a gap, germanium, where r²SCAN has the right sign but over twice the size. No saddle's anisotropy was checked. A migration volume can depend on the supercell's size, mostly in oxides and Ge. In r²SCAN a larger supercell changed 13 of 77 migration volumes by over 10% and 0.5 Å³, with a median of 19% among those. Ten of them were among the 32 in oxides, and two among the five in Ge.", "definitions": "Strain and stress are positive in tension. The conventional cell's a lies along x and its b in the plane of x and y, and tensors are listed as xx, yy, zz, yz, xz and xy. The elastic dipole is minus the formation energy's slope in the strain, with the atoms' chemical potentials fixed. The relaxation volume is that energy's slope in the pressure, where 1 Å³ is 6.24 meV/GPa. It's the crystal's change of volume at a fixed number of sites. An atom's listed neighbours are only its nearest, and may leave out bonds that are over about a tenth longer. A charged defect's values depend on where its electrons go, and have the Fermi level tied to the valence band's top unless they name the conduction band. Where a strain splits either edge, dipoles and slopes take its mean. The barrier is the saddle's energy over the lowest form's, which needn't lie beside it, and leaves out the defect's formation. The migration dipole is the saddle's less the mean over the lowest form's orientations, and a positive migration volume means that pressure raises the barrier. Under biaxial strain the crystal is a film on the named plane with a free face, and under uniaxial stress a bar along the named direction with free sides, both by linear elasticity. Slopes are for the printed orientation under each equivalent plane or direction. The series takes at each sign the one that lowers the energy most, as if the defect could turn, and does so for the form and the saddle separately, so it gives the easiest copy of this hop, which needn't be enough for long-range travel. The barrier's slopes hold only while a strain splits the lowest form's orientations by less than kT.", "notes": ["This charge needn't be the stable one at a given Fermi level.", "All the methods share a supercell and k-point that needn't have the host's symmetry. Where an unpaired electron has nearly equal orbitals to choose from, that can pick one or turn the dipole."], "host_crystal": {"space_group": "Ia-3", "a_b_c_Å": {"r²SCAN": [10.157, 10.157, 10.157], "HSE06": [10.139, 10.139, 10.139], "PBEsol": [10.161, 10.161, 10.161]}, "volume_per_atom_Å3": {"r²SCAN": 13.1, "HSE06": 13.03, "PBEsol": 13.11}, "bulk_modulus_GPa": {"r²SCAN": 169, "HSE06": 171, "PBEsol": 159}, "elastic_constants_in_r²SCAN_GPa": {"C11": 254, "C12": 127, "C44": 65}, "band_gap_eV": {"r²SCAN": 1.67, "HSE06": 2.64, "PBEsol": 1.04}, "gap_under_pressure_meV_per_GPa": {"r²SCAN": 33.7, "HSE06": 37.1, "PBEsol": 33.1}}, "lowest_form": {"charge": 2, "net_spin_μB": 5, "structure_in_r²SCAN": {"point_group_within_0.04_Å": "3", "in_words": "One Mn lies between the sites, with 3 O at 2.12 Å, 3 O at 2.29 Å and 4 In at 2.64 to 2.67 Å. The host's other largest moves are In by 0.49 Å. The largest moments, in μB, are 4.35 on Mn.", "nearest_atoms_Å": ["Mn 0.00 0.00 0.00", "O -2.12 0.09 -0.13", "O 0.09 0.13 2.12", "O 0.13 -2.12 -0.09", "O -0.25 0.11 -2.28", "O 0.11 2.28 0.25", "O 2.28 -0.25 -0.11", "In -1.52 -1.52 1.52", "In 1.44 -1.37 -1.78", "In -1.37 1.78 -1.44", "In 1.78 1.44 1.37"]}, "Bader_charges_and_volumes_in_r²SCAN": "Mn +1.41 e and 9.2 Å³; the perfect host's In +1.96 e and 12.3 Å³; the perfect host's O -1.30 e and 13.6 Å³", "elastic_dipole_eV": {"r²SCAN": [11.2, 11.2, 11.2, -1.1, -1.1, 1.1], "HSE06": [11.1, 11.1, 11.1, -1.1, -1.1, 1.1], "PBEsol": [10.6, 10.6, 10.6, -1.2, -1.2, 1.2]}, "relaxation_volume_Å3": {"r²SCAN": 10.6, "HSE06": 10.4, "PBEsol": 10.7}, "relaxation_volume_with_the_Fermi_level_at_the_conduction_band_Å3": {"r²SCAN": 21.4, "HSE06": 22.3, "PBEsol": 21.3}}, "saddle": {"charge": 2, "net_spin_μB": 5, "structure_in_r²SCAN": {"point_group_within_0.04_Å": "1", "in_words": "One Mn lies between the sites, with 3 O at 1.87 to 1.97 Å and 2 In at 2.60 to 2.70 Å. The host's other largest moves are In by 0.62 Å. The largest moments, in μB, are 4.20 on Mn, 0.14 on O, 0.12 on O and 0.12 on O.", "nearest_atoms_Å": ["Mn 0.00 0.00 0.00", "O 1.07 0.34 -1.50", "O -1.45 0.55 1.14", "O 0.92 -1.65 0.57", "In -0.69 2.44 -0.58", "In -0.56 -1.04 2.43"]}, "Bader_charges_and_volumes_in_r²SCAN": "Mn +1.33 e and 10.4 Å³", "elastic_dipole_eV": {"r²SCAN": [19.6, 14.4, 17.4, -3.8, -3.5, -2.1], "HSE06": [19.7, 14.1, 17.2, -4.3, -4.1, -2.2], "PBEsol": [18.5, 14.2, 16.5, -3.5, -2.7, -1.8]}, "relaxation_volume_Å3": {"r²SCAN": 16.3, "HSE06": 15.9, "PBEsol": 16.5}, "relaxation_volume_with_the_Fermi_level_at_the_conduction_band_Å3": {"r²SCAN": 27.1, "HSE06": 27.8, "PBEsol": 27.1}}, "hop": {"largest_moves_between_its_ends": "Mn by (-1.1, -1.3, -1.2) Å", "barrier_eV": {"r²SCAN": 0.72, "HSE06": 0.79, "PBEsol": 0.48}, "migration_dipole_eV": {"r²SCAN": [8.5, 3.2, 6.3, -3.8, -3.5, -2.1], "HSE06": [8.7, 3.0, 6.1, -4.3, -4.1, -2.2], "PBEsol": [7.9, 3.6, 5.9, -3.5, -2.7, -1.8]}, "migration_volume_Å3": {"r²SCAN": 5.7, "HSE06": 5.5, "PBEsol": 5.8}, "slopes_of_the_barrier": {"meV_per_%_of_biaxial_strain": {"(0 0 1)": {"r²SCAN": -54, "HSE06": -57, "PBEsol": -55}, "(0 1 0)": {"r²SCAN": -115, "HSE06": -118, "PBEsol": -102}, "(1 0 0)": {"r²SCAN": -10, "HSE06": -6, "PBEsol": -16}}, "meV_per_%_of_strain_under_uniaxial_stress": {"[1 1 0]": {"r²SCAN": 9, "HSE06": 10, "PBEsol": 5}, "[1 -1 0]": {"r²SCAN": -46, "HSE06": -48, "PBEsol": -42}, "[1 0 -1]": {"r²SCAN": -85, "HSE06": -94, "PBEsol": -70}, "[1 0 1]": {"r²SCAN": 7, "HSE06": 14, "PBEsol": 2}, "[0 1 -1]": {"r²SCAN": -54, "HSE06": -59, "PBEsol": -52}, "[0 1 1]": {"r²SCAN": 47, "HSE06": 56, "PBEsol": 41}}}, "classical_rates_with_an_assumed_prefactor_of_1e13_per_s": {"at_400_°C": {"log10_of_hops_per_s": {"r²SCAN": 7.6, "HSE06": 7.1, "PBEsol": 9.4}, "factor_at_1_GPa_of_pressure": {"r²SCAN": 0.54, "HSE06": 0.55, "PBEsol": 0.53}, "range_of_the_methods_in_decades": 2.3}}}, "agreement_of_the_methods": "Each of the defect's volumes and slopes has 3 methods. Of the 14 that aren't close to zero, they agree on every sign, and their range is a median 13% of the largest size.", "series_in_r²SCAN": {"hydrostatic_pressure": {"volume_change_%": [-1.5, 0.0, 1.5], "pressure_GPa": [2.63, 0.0, -2.44], "lowest_form": {"mean_distance_from_Mn_to_its_6_nearest_O_Å": [2.196, 2.207, 2.218]}, "saddle": {"mean_distance_from_Mn_to_its_3_nearest_O_Å": [1.918, 1.922, 1.926]}, "barrier_eV": [0.808, 0.717, 0.629]}, "biaxial_strain_on_(0 0 1)_unless_another_is_named": {"strain_%": [-2.0, -1.0, 0.0, 1.0, 2.0], "stress_GPa": [-5.35, -2.6, 0.0, 2.47, 4.81], "volume_change_per_unit_strain": 1.0, "lowest_form": {"mean_distance_from_Mn_to_its_6_nearest_O_Å": [2.199, 2.201, 2.207, 2.217, 2.235]}, "saddle": {"plane": ["(1 0 0)", "(1 0 0)", null, "(0 1 0)", "(0 1 0)"], "mean_distance_from_Mn_to_its_3_nearest_O_Å": [1.925, 1.923, 1.922, 1.928, 1.935]}, "barrier_eV": [0.755, 0.732, 0.717, 0.605, 0.507]}, "uniaxial_stress_along_[1 1 0]_unless_another_is_named": {"strain_%": [-1.0, 0.0, 1.0], "stress_GPa": [-1.76, 0.0, 1.7], "volume_change_per_unit_strain": 0.34, "lowest_form": {"direction": ["[1 -1 0]", null, "[1 1 0]"], "mean_distance_from_Mn_to_its_6_nearest_O_Å": [2.207, 2.207, 2.21]}, "saddle": {"direction": ["[0 1 1]", null, "[1 0 -1]"], "mean_distance_from_Mn_to_its_3_nearest_O_Å": [1.924, 1.922, 1.926]}, "barrier_eV": [0.687, 0.717, 0.647]}}, "run_times": ["r²SCAN relaxation and search for lower states of the perfect supercell, in the DFT code (160 atoms): 91 s on 16 vCPUs (AMD EPYC).", "r²SCAN relaxation and search for lower states, in the DFT code (161 atoms): 113 s on 16 vCPUs (AMD EPYC).", "r²SCAN relaxations and searches for lower states under strain of the perfect supercell, in the DFT code, 8 runs (160 atoms): 135 to 301 s each on 16 vCPUs (AMD EPYC).", "r²SCAN relaxations and searches for lower states under strain, in the DFT code (161 atoms): 2,450 s on 16 vCPUs (Intel Xeon).", "r²SCAN saddle search and search for lower states, in the DFT code (161 atoms): 1,505 s on 16 vCPUs (Intel Xeon).", "r²SCAN saddle searches and searches for lower states under strain, in the DFT code (161 atoms): 1,248 s on 16 vCPUs (AMD EPYC).", "HSE06 relaxation and search for lower states of the perfect supercell, in the DFT code (160 atoms): 33 s on one H200.", "HSE06 relaxation and search for lower states, in the DFT code (161 atoms): 30 s on one H200.", "HSE06 saddle search and search for lower states, in the DFT code (161 atoms): 49 s on one H200.", "PBEsol relaxation and search for lower states of the perfect supercell, in the DFT code (160 atoms): 94 s on 8 vCPUs (AMD EPYC).", "PBEsol relaxation and search for lower states, in the DFT code (161 atoms): 275 s on 8 vCPUs (Intel Xeon).", "PBEsol saddle search and search for lower states, in the DFT code (161 atoms): 337 s on 8 vCPUs (Intel Xeon)."]}